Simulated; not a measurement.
{"formula": "K4Ru(NO2)6", "space_group": "R-3", "property": "effective masses", "method": {"name": "r²SCAN without spin–orbit coupling or phonons, as the bare bands' conductivity masses, averaged over each edge's carriers at 300 K", "program": "The DFT code and BoltzTraP2 26.3.1"}, "notes": ["A carrier's mass is the harmonic mean over directions.", "The distance to the next band is the least at one k-point, among the states within 0.1 eV of the edge.", "A density-of-states mass gives the effective density of states at 300 K, and can lie under the conductivity mass where a band isn't parabolic.", "Values are capped at 50 mₑ. A heavier mass is only rough, and the interpolation's noise can make it far too light.", "Coordinates of k are in the reciprocal axes of the conventional cell.", "The remaining notes are on the crystal's structure and ground state.", "The gap in r²SCAN is typically 20 to 30% too narrow, by our tests."], "caution": "Some of these results are doubtful; see the notes after them.", "structure": {"cell": {"a": 7.41, "c": 22.289}, "sites": [["K", "6c", 0, 0, 0.1908], ["K", "6c", 0, 0, 0.38], ["Ru", "3a", 0, 0, 0], ["N", "18f", 0.0764, 0.5436, 0.6123], ["O", "18f", 0.0272, 0.7623, 0.7139], ["O", "18f", 0.0218, 0.7501, 0.9028]], "relaxed_in": "r²SCAN", "starting_structure": "a measured one from the Crystallography Open Database"}, "values": {"electron_mass_mₑ": 11, "electron_masses_by_direction_mₑ": {"in the ab plane": 14, "along c": 7.5}, "electron_density_of_states_mass_mₑ": 14, "effective_density_of_conduction_states_at_300_K_per_cm3": 1.3e+21, "conduction_bottom_at": "zone-boundary point k = (0, 0.5, 1)", "distance_to_the_next_conduction_band_eV": 0.0, "hole_mass_mₑ": "over 50", "hole_masses_by_direction_mₑ": {"in the ab plane": 43, "along c": "over 50"}, "hole_density_of_states_mass_mₑ": 31, "effective_density_of_valence_states_at_300_K_per_cm3": 4.3e+21, "valence_top_at": "zone-boundary point k = (0, 0, 1.5)", "distance_to_the_next_valence_band_eV": 0.0}, "ground_state": {"method": "r²SCAN", "program": "dft", "energy_above_hull_meV_per_atom": 97, "magnetic_order": "none"}, "notes_on_the_results": {"notes": ["The valence band comes within 0.02 eV of its top at the zone-boundary point k = (0, 0.5, 1) too.", "Holes, whose edge lies at the zone-boundary point k = (0, 0, 1.5): 43.4 mₑ in the ab plane and 73 along c, with a harmonic mean of 50. Their band comes within 0.02 eV of that edge at the zone-boundary point k = (0, 0.5, 1), where the gap counts as direct. Their density-of-states mass, with all bands and valleys, is 30.7 mₑ. Two bands meet at the edge."], "on_the_method": {"known_error": "We have no test on bands as narrow as its electrons' and holes', whose masses depend strongly on the functional, and whose real carriers often hop as small polarons."}}, "run_times": {"this_property": ["r²SCAN single point with band energies, 4 runs (23 atoms, 25 k-points): from 9 s (bands at 35 k-points) to 38 s (bands at 320 k-points) on 16 vCPUs, summing to 1.9 min.", "r²SCAN single point with band energies (23 atoms, 25 k-points, bands at 1 k-point): 10 s on 4 vCPUs (AMD EPYC).", "BoltzTraP2, band interpolation and Boltzmann transport (23 atoms, 9 bands, 226 irreducible k-points): 3 s on 4 vCPUs (AMD EPYC).", "Together these used 31 vCPU-minutes."]}}